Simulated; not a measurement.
{"formula": "Ba2GaSbAs", "space_group": "P2_1/m", "property": "Bader charges", "method": {"name": "r²SCAN+rVV10, with Bader's analysis of the density", "program": "our DFT code", "known_error": "In our tests on over 100 crystals, our DFT code's and VASP's mean charges of an element differed by 0.01 e in the median, and by about 0.3 e at most, in perchlorates, where our DFT code's match a calculation with all the electrons."}, "notes": ["A Bader charge is not an oxidation state: in a salt it's usually smaller, and in an alloy it also counts how the atoms share the space.", "Our own script averages the atoms' charges, and gives any maximum of the density on a bond between two like atoms of a non-metal or metalloid to those atoms.", "Electrons between the atoms, as in an electride, count as an atom's unless the density has a maximum there.", "The values leave out spin–orbit coupling."], "values": {"mean_charges_e": {"Ba": 1.28, "Ga": -0.07, "Sb": -1.07, "As": -1.42}, "mean_basin_volumes_Å3": {"Ba": 30.6, "Ga": 24.4, "Sb": 49.1, "As": 37.6}}, "structure": {"cell": {"a": 7.658, "b": 4.573, "c": 10.308, "beta": 107.31}, "sites": [["Ba", "2e", 0.2092, 0.25, 0.4003], ["Ba", "2e", 0.2511, 0.25, 0.9767], ["Ga", "2e", 0.5164, 0.25, 0.7176], ["Sb", "2e", 0.6826, 0.25, 0.2948], ["As", "2e", 0.8342, 0.25, 0.8317]], "relaxed_in": "r²SCAN+rVV10", "starting_structure": "a calculated one from the Alexandria database"}, "ground_state": {"method": "r²SCAN+rVV10", "program": "our DFT code", "energy_above_hull_meV_per_atom": 87, "magnetic_order": "none"}, "run_times": {"this_property": ["Our DFT code, r²SCAN+rVV10 single point with Bader charges (10 atoms, 270 k-points): 26 s on 16 vCPUs (AMD EPYC)."]}}